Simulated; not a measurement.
{"material": "ZrO2 with Sn on 6.25% of the cation sites, stress-free", "series": ["ZrO2 with 2 X on cation sites, in a cell of 32 formula units, stress-free: the element X changes", "Fluorite oxides with 2 Sn on cation sites, in a cell of 32 formula units, stress-free: the host changes", "ZrO2 with n Sn on cation sites, in a cell of 32 formula units, stress-free: the number n changes"], "method": "Plane-wave PAW DFT in our DFT code, with static nuclei, in a neutral periodic cell of 32 formula units, Zr30Sn2O64. Structures were searched with the learned potential PET-MAD, which also proposed the steps, and relaxed on r²SCAN+rVV10's forces at the k-point (¼, ¼, ¼). Values in r²SCAN, PBEsol and LDA are each relaxed again in that functional, on its own lattice, and HSE06's are single points on the r²SCAN+rVV10 structures. Energies, gaps and charges are taken on four k-points that include Γ, after a search for lower electronic states, which also tries spin in the main method, and in the others if the gap is narrow. A gap is between the last filled and the first empty level there, a defect's included. The smooth cutoff is centred at 570 eV, or 510 eV in HSE06. The cell's edges are free and its angles held. The polar phase's long axis is a, its polar and spacer layers alternate along b, and its polar axis is c. Space groups are those of the pure oxides. The starting state was tested for a plateau by relaxing its atoms further, towards 0.001 eV/Å, and then its cell if they moved, and any fall of over 0.5 meV per formula unit was kept. The reversed states and any minimum on a route weren't tested so. The cations are in one fixed quasi-random arrangement. Coordinations are Hoppe's effective ones, with their weighted bond lengths. The dopants' and vacancies' sites aren't searched again in the reversed state, so it can differ in energy. Uniform reversal is a climbing elastic band on which the rows of anions along c are held in step, as is the ions' net shift along a and b. The atoms are otherwise free. A barrier is its top over the starting state. That top wasn't tested for a second unstable direction, so a lower way may lie beside it. The polarisation is half the charge that a reversal moves along c, by Berry phases. Those phases, and the images' and the reversed state's energies, are at (¼, ¼, ¼). The steepest slope is the field along c at which the band's own path would run downhill throughout. Nothing is relaxed in a field, so it only estimates the intrinsic coercive field. Real films switch by nuclei and moving walls, at lower fields. The free path holds no atoms, and its barrier depends on the cell's size. It was searched with PET-MAD, on which its way between the saddles rests. The other methods have only the saddle that is highest in the main one.", "known_errors": ["The checks against measurements give mean differences, for r²SCAN+rVV10 unless another method is named. Our marks were set beforehand. A value's is in brackets, and changes between compositions or stresses have to be within 50% of their size, with 80% going the right way.", "The polarisation by the tetragonal route, against spontaneous ones inferred from Y-doped HfO2 films: 12% off on 3 values (mark 20%). This met our marks.", "That polarisation, against √3 times the remanent one of (111) HfO2 films with Ce, Y or Zr: 2.1 times as large on 5 values (mark 20%); the changes are 46% off; 2 of 2 go the right way. This missed our marks. A remanent value counts only the part of a film that is polar and switches.", "The steepest slope of a uniform reversal's energy against its polarisation, on the route where it's least, against the coercive fields along c of (111) HfO2 films with Ce, Y or Zr: 7.7 times as large on 5 values (mark 50%). This missed our marks. Films switch by nuclei and moving walls.", "Barriers have no measured values. Other dopants weren't checked, nor the effects of vacancies or strain.", "VASP's r²SCAN+rVV10 differs by 4% on 22 barriers (of 74 meV per formula unit on average).", "In undoped crystals, on 24 barriers (of 106 meV per formula unit on average), the differences from the RPA are 5% for r²SCAN+rVV10, 7% for r²SCAN, 5% for PBEsol, 9% for LDA and 12% for HSE06.", "The free path is searched twice, the second time harder, and the lower sound one is kept. ", "Our DFT code warns that the Berry phases' mesh is coarse, but 2×2×4 k-points changed 15 polarisations by 0.3% at most.", "Another quasi-random arrangement of the dopants changed 48 uniform barriers by 11% on average, and 37 meV per formula unit at most."], "doubts": ["Some of these results are doubtful; see the notes after them."], "starting_state": {"r²SCAN+rVV10": {"a_b_c_A": [5.275, 5.057, 5.083], "volume_per_cation_site_A3": 33.9, "by_element": {"Sn": {"coordination": 6.4, "bond_A": 2.114, "bader_charge_e": 2.6}, "Zr": {"coordination": 6.7, "bond_A": 2.146, "bader_charge_e": 2.69}, "O": {"coordination": 3.4, "bond_A": 2.143, "bader_charge_e": -1.34}}, "mean_anion_shifts_from_fluorite_A": {"tetragonal_along_a": 0.362, "polar_along_c": 0.279, "antipolar_along_c": 0.281}}, "gap_eV": {"r²SCAN+rVV10": 4.2, "HSE06": 5.29}}, "uniform_reversal": {"by the tetragonal structure": {"motion": "The threefold oxygens go back through their fluorite sites, and the same layers end polar.", "barrier_meV_per_formula_unit": {"r²SCAN+rVV10": 39.7, "r²SCAN": 38.4, "PBEsol": 37.9, "LDA": 35.9, "HSE06": 37.7}, "polarisation_uC_per_cm2": {"r²SCAN+rVV10": 51.8, "r²SCAN": 48.8, "PBEsol": 52.5, "LDA": 54.9}, "steepest_slope_as_a_field_there_and_back_MV_per_cm": {"r²SCAN+rVV10": [10.2, 10.6], "r²SCAN": [10.0, 10.5], "PBEsol": [9.6, 10.5], "LDA": [10.2, 10.6]}, "reversed_state's_energy_meV_per_formula_unit": {"r²SCAN+rVV10": 0.9, "r²SCAN": 1.2, "PBEsol": 0.8, "LDA": 0.8}, "r²SCAN+rVV10": {"tetragonal_minimum": "yes", "anions'_mean_travel_against_the_cations_A": 0.56, "effective_charge_of_an_anion_over_that_travel_e": -1.96, "images": {"charge_switched_uC_per_cm2": [0.0, 7.4, 14.4, 21.3, 28.5, 39.0, 51.8, 64.8, 75.4, 82.3, 89.2, 96.1, 103.6], "energy_meV_per_formula_unit": [0.0, 6.3, 20.3, 33.2, 37.7, 31.5, 25.3, 32.8, 39.9, 35.2, 21.8, 7.4, 0.9], "largest_force_left_eV_per_A": 0.03}}, "top": {"r²SCAN+rVV10": {"a_b_c_A": [5.253, 5.086, 5.093], "volume_per_cation_site_A3": 34.01, "by_element": {"Sn": {"coordination": 5.5, "bond_A": 2.072, "bader_charge_e": 2.58}, "Zr": {"coordination": 6.3, "bond_A": 2.136, "bader_charge_e": 2.69}, "O": {"coordination": 3.1, "bond_A": 2.132, "bader_charge_e": -1.34}}, "mean_anion_shifts_from_fluorite_A": {"tetragonal_along_a": 0.314, "polar_along_c": -0.121, "antipolar_along_c": -0.092}}, "gap_eV": {"r²SCAN+rVV10": 4.42, "HSE06": 5.52}}}, "with the layers changing roles": {"motion": "The spacer layers turn polar as the polar ones turn into spacers. Halfway is the Pbcn structure, or the tetragonal one where the antipolar shift vanishes.", "barrier_meV_per_formula_unit": {"r²SCAN+rVV10": 82.6, "r²SCAN": 54.8, "PBEsol": 84.2, "HSE06": 37.0}, "HSE06_along_the_band": {"about": "The r²SCAN+rVV10 top is image 5, where the start is 0. HSE06 was run on each inner image whose r²SCAN+rVV10 energy over the start is positive and exceeds 80% of HSE06's at that top, and its highest counts as its top. Its own path wasn't relaxed.", "energy_by_image_meV_per_formula_unit": {"2": 19.7, "3": 35.5, "4": 37.0, "5": 30.6, "6": 16.4, "7": 29.7, "8": 36.5, "9": 35.5, "10": 20.1}}, "another_way": "In r²SCAN+rVV10 this band keeps an antipolar shift halfway, as the Pbcn structure does. A second band to the same state, begun by the tetragonal structure, has a barrier of 38.1 meV per formula unit. So this route's other values aren't for the lowest way to that state.", "polarisation_uC_per_cm2": {"r²SCAN+rVV10": 51.6, "r²SCAN": 48.5, "PBEsol": 52.3, "LDA": 54.9}, "steepest_slope_as_a_field_there_and_back_MV_per_cm": {"r²SCAN+rVV10": [13.1, 13.2], "r²SCAN": [10.5, 10.5], "PBEsol": [13.2, 13.3]}, "reversed_state's_energy_meV_per_formula_unit": {"r²SCAN+rVV10": 0.0, "r²SCAN": 0.0, "PBEsol": 0.0, "LDA": 0.0}, "no_field": "In LDA the band takes another way, or is too irregular for one.", "antipolar_shift_near_halfway_A": {"r²SCAN+rVV10": 0.36, "r²SCAN": 0.38, "PBEsol": 0.36, "LDA": 0.01}, "r²SCAN+rVV10": {"anions'_mean_travel_against_the_cations_A": 0.558, "effective_charge_of_an_anion_over_that_travel_e": -1.96, "images": {"charge_switched_uC_per_cm2": [0.0, 10.5, 22.7, 33.6, 42.4, 49.7, 51.3, 53.7, 60.9, 69.5, 80.4, 92.7, 103.2], "energy_meV_per_formula_unit": [0.0, 9.8, 37.3, 65.9, 80.0, 82.7, 82.4, 82.7, 80.3, 66.6, 38.0, 10.0, 0.0], "largest_force_left_eV_per_A": 0.04}}, "top": {"r²SCAN+rVV10": {"a_b_c_A": [5.57, 5.035, 5.163], "volume_per_cation_site_A3": 36.2, "by_element": {"Sn": {"coordination": 5.9, "bond_A": 2.065, "bader_charge_e": 2.61}, "Zr": {"coordination": 5.7, "bond_A": 2.096, "bader_charge_e": 2.7}, "O": {"coordination": 2.9, "bond_A": 2.093, "bader_charge_e": -1.35}}, "mean_anion_shifts_from_fluorite_A": {"tetragonal_along_a": 0.497, "polar_along_c": 0.012, "antipolar_along_c": 0.309}}, "gap_eV": {"r²SCAN+rVV10": 4.67, "HSE06": 5.78}}}, "across the cation planes": {"motion": "The threefold oxygens go on through a plane of cations, by the Pbcm structure. That moves charge the opposite way to the other two routes.", "barrier_meV_per_formula_unit": {"r²SCAN+rVV10": 129.5, "r²SCAN": 143.6, "PBEsol": 134.8, "LDA": 130.1, "HSE06": 164.3}, "polarisation_uC_per_cm2": {"r²SCAN+rVV10": 68.5, "r²SCAN": 70.8, "PBEsol": 68.2, "LDA": 67.6}, "steepest_slope_as_a_field_there_and_back_MV_per_cm": {"r²SCAN+rVV10": [13.3, 13.3], "r²SCAN": [14.2, 14.2], "PBEsol": [14.0, 13.9], "LDA": [14.0, 13.9]}, "reversed_state's_energy_meV_per_formula_unit": {"r²SCAN+rVV10": 0.2, "r²SCAN": 0.2, "PBEsol": 0.2, "LDA": 0.2}, "r²SCAN+rVV10": {"anions'_mean_travel_against_the_cations_A": 0.712, "effective_charge_of_an_anion_over_that_travel_e": -2.03, "images": {"charge_switched_uC_per_cm2": [0.0, 8.6, 18.9, 32.3, 49.4, 68.5, 87.6, 104.8, 118.1, 128.4, 137.0], "energy_meV_per_formula_unit": [0.0, 7.7, 30.8, 68.4, 110.3, 129.5, 110.3, 68.4, 31.1, 7.8, 0.2], "largest_force_left_eV_per_A": 0.04}}, "top": {"r²SCAN+rVV10": {"a_b_c_A": [5.294, 5.007, 4.981], "volume_per_cation_site_A3": 33.01, "by_element": {"Sn": {"coordination": 5.9, "bond_A": 2.083, "bader_charge_e": 2.58}, "Zr": {"coordination": 6.1, "bond_A": 2.129, "bader_charge_e": 2.68}, "O": {"coordination": 3.0, "bond_A": 2.111, "bader_charge_e": -1.34}}, "mean_anion_shifts_from_fluorite_A": {"tetragonal_along_a": 0.371, "polar_along_c": 0.623, "antipolar_along_c": 0.623}}, "gap_eV": {"r²SCAN+rVV10": 4.36, "HSE06": 5.37}}}}, "easiest_uniform_route": {"r²SCAN+rVV10": "with the layers changing roles or by the tetragonal structure (within 2 meV)", "note": "r²SCAN+rVV10 counts the second band with the layers changing roles. The other methods have only the first bands."}, "lowest_free_path_found": {"search": "PET-MAD relaxed 14 paths, towards 3 reversed states. The one that was kept, by its r²SCAN+rVV10 top, began as the route with the layers changing roles, taken as a moving front. It has 2 high summits in PET-MAD, of which r²SCAN+rVV10 refined 2. No path began from the second, lower band with the layers changing roles, which might have led to a lower one.", "barrier_meV_per_formula_unit": {"r²SCAN+rVV10": 34.4, "r²SCAN": 32.4, "PBEsol": 34.3, "LDA": 33.0, "HSE06": 31.3}, "r²SCAN+rVV10": {"barrier_eV_per_cell": 1.1, "barrier_over_the_lowest_uniform_one": 0.9, "rows_of_oxygen_at_the_top": {"under a fifth of the way": 0, "on their way": 8, "over four fifths of the way": 8}}, "top": {"r²SCAN+rVV10": {"a_b_c_A": [5.258, 5.086, 5.096], "volume_per_cation_site_A3": 34.07, "by_element": {"Sn": {"coordination": 5.6, "bond_A": 2.063, "bader_charge_e": 2.59}, "Zr": {"coordination": 6.3, "bond_A": 2.136, "bader_charge_e": 2.69}, "O": {"coordination": 3.1, "bond_A": 2.131, "bader_charge_e": -1.34}}, "mean_anion_shifts_from_fluorite_A": {"tetragonal_along_a": 0.319, "polar_along_c": -0.113, "antipolar_along_c": 0.103}}, "gap_eV": {"r²SCAN+rVV10": 4.49, "HSE06": 5.59}}}, "changes": {"from": "ZrO2, stress-free", "the barrier to uniform reversal by the tetragonal structure, in meV per formula unit": {"r²SCAN+rVV10": -2.5, "r²SCAN": -2.4, "PBEsol": -3.6, "LDA": -3.1, "HSE06": -3.4, "methods_agree_on_the_sign": "yes"}, "the barrier to uniform reversal with the layers changing roles, in meV per formula unit": {"r²SCAN+rVV10": -26.5, "r²SCAN": -24.4, "PBEsol": -23.8, "HSE06": -22.5, "methods_agree_on_the_sign": "yes among these, but there is no value in LDA", "note": "The other case's record lists a doubt on this."}, "the barrier to uniform reversal across the cation planes, in meV per formula unit": {"r²SCAN+rVV10": 0.4, "r²SCAN": 1.2, "PBEsol": 0.0, "LDA": -0.6, "HSE06": 0.5, "methods_agree_on_the_sign": "too close to tell"}, "the barrier on the lowest free path found, in meV per formula unit": {"r²SCAN+rVV10": -7.8, "r²SCAN": -8.4, "PBEsol": -7.3, "LDA": -5.3, "HSE06": -9.6, "methods_agree_on_the_sign": "yes", "note": "The two paths lead to different reversed states, by different routes, which the methods can rank differently. The two paths differ in kind, as only one has its rows in step at its top."}, "the polarisation that reverses by the tetragonal structure, in μC/cm²": {"r²SCAN+rVV10": -1.9, "r²SCAN": -2.9, "PBEsol": -2.0, "LDA": -1.5, "methods_agree_on_the_sign": "yes"}, "the polarisation that reverses across the cation planes, in μC/cm²": {"r²SCAN+rVV10": 2.0, "r²SCAN": 3.0, "PBEsol": 2.0, "LDA": 1.5, "methods_agree_on_the_sign": "yes"}}, "r²SCAN+rVV10_structure_at_the_top_by_the_tetragonal_structure": {"cell_A": [[10.505, 0.0, 0.0], [0.0, 10.171, 0.0], [0.0, 0.0, 10.186]], "fractional_positions": {"Sn": "0.9842 0.0003 0.0256; 0.2533 0.5036 0.2775", "Zr": "0.9928 0.0043 0.5273; 0.0066 0.2471 0.2767; 0.0073 0.2429 0.7802; 0.9916 0.5014 0.0267; 0.9953 0.5018 0.5253; 0.0055 0.7511 0.2745; 0.0092 0.7445 0.7751; 0.2580 0.0041 0.2757; 0.2579 0.0014 0.7779; 0.2448 0.2474 0.0308; 0.2441 0.2472 0.5281; 0.2530 0.4996 0.7771; 0.2472 0.7480 0.0240; 0.2429 0.7477 0.5238; 0.4947 0.0043 0.0266; 0.4927 0.0028 0.5262; 0.5062 0.2495 0.2773; 0.5033 0.2491 0.7767; 0.4943 0.5048 0.0251; 0.4938 0.5019 0.5253; 0.5077 0.7472 0.2747; 0.5054 0.7460 0.7744; 0.7552 0.0038 0.2772; 0.7536 0.0026 0.7741; 0.7422 0.2491 0.0245; 0.7425 0.2480 0.5265; 0.7573 0.5043 0.2776; 0.7569 0.5026 0.7747; 0.7440 0.7465 0.0249; 0.7436 0.7471 0.5272", "O": "0.1516 0.1253 0.1593; 0.1029 0.1234 0.4058; 0.1469 0.1181 0.6548; 0.1017 0.1083 0.9079; 0.0859 0.3608 0.1281; 0.1586 0.3688 0.3834; 0.0885 0.3612 0.6330; 0.1614 0.3541 0.8794; 0.1504 0.6176 0.1513; 0.0999 0.6232 0.3999; 0.1488 0.6162 0.6475; 0.1028 0.6113 0.8983; 0.0893 0.8633 0.1205; 0.1622 0.8631 0.3747; 0.0868 0.8586 0.6233; 0.1690 0.8494 0.8673; 0.3998 0.1360 0.1478; 0.3530 0.1309 0.4002; 0.3965 0.1326 0.6488; 0.3518 0.1317 0.8998; 0.3374 0.3926 0.1383; 0.4083 0.3829 0.3880; 0.3406 0.3854 0.6370; 0.4081 0.3846 0.8881; 0.4015 0.6418 0.1380; 0.3515 0.6307 0.3906; 0.3975 0.6353 0.6408; 0.3532 0.6312 0.8919; 0.3387 0.8927 0.1279; 0.4125 0.8854 0.3812; 0.3379 0.8893 0.6287; 0.4141 0.8874 0.8810; 0.6492 0.1192 0.1483; 0.6026 0.1176 0.3982; 0.6460 0.1184 0.6481; 0.6015 0.1191 0.8978; 0.5866 0.3621 0.1290; 0.6602 0.3635 0.3803; 0.5886 0.3625 0.6307; 0.6595 0.3635 0.8792; 0.6489 0.6178 0.1483; 0.6024 0.6177 0.3985; 0.6472 0.6181 0.6488; 0.6034 0.6186 0.8979; 0.5908 0.8644 0.1313; 0.6626 0.8620 0.3812; 0.5892 0.8636 0.6317; 0.6629 0.8620 0.8804; 0.8996 0.1309 0.1477; 0.8521 0.1358 0.3969; 0.8962 0.1336 0.6486; 0.8512 0.1307 0.8980; 0.8366 0.3874 0.1318; 0.9110 0.3905 0.3796; 0.8380 0.3892 0.6289; 0.9098 0.3848 0.8816; 0.8987 0.6324 0.1478; 0.8525 0.6365 0.3968; 0.8979 0.6319 0.6474; 0.8534 0.6314 0.8976; 0.8396 0.8863 0.1322; 0.9128 0.8927 0.3793; 0.8385 0.8883 0.6310; 0.9139 0.8861 0.8805"}}, "notes_on_the_results": {"doubts": ["In LDA the band with the layers changing roles settled on another way than in r²SCAN+rVV10, so its top (35.6 meV per formula unit) isn't counted as this route's barrier.", "The free path's top lies at 2.15 eV a cell in PET-MAD and 1.10 in r²SCAN+rVV10, where an atom has moved 0.52 Å from the path. So the search is a poor guide here, and it wasn't tested that this saddle still joins the two states."]}, "run_times": ["tighter r²SCAN+rVV10 relaxations of the phases in our DFT code, 14 runs (96 atoms): 48 to 216 s each on 8 vCPUs (AMD EPYC, Intel Xeon).", "one route's r²SCAN+rVV10 relaxations and elastic bands in our DFT code, with starts and steps from PET-MAD, 4 runs (96 atoms): 510 to 1,499 s each on 8 vCPUs (AMD EPYC, Intel Xeon).", "a search for paths with PET-MAD, and its r²SCAN+rVV10 saddles in our DFT code, 2 runs (96 atoms): 987 to 1,207 s each on 16 vCPUs (AMD EPYC).", "r²SCAN+rVV10 single points in our DFT code, with a search for lower electronic states and Bader charges (96 atoms): 933 s on 16 vCPUs (AMD EPYC).", "the phases, bands and saddle relaxed again in r²SCAN, in our DFT code, with steps from PET-MAD (96 atoms): 2,476 s on 8 vCPUs (Intel Xeon).", "tighter r²SCAN relaxations of the phases in our DFT code (96 atoms): 492 s on 8 vCPUs (Intel Xeon).", "r²SCAN single points in our DFT code, with a search for lower electronic states (96 atoms): 446 s on 16 vCPUs (AMD EPYC).", "the phases, bands and saddle relaxed again in PBEsol, in our DFT code, with steps from PET-MAD (96 atoms): 1,973 s on 8 vCPUs (Intel Xeon).", "tighter PBEsol relaxations of the phases in our DFT code (96 atoms): 378 s on 8 vCPUs (Intel Xeon).", "PBEsol single points in our DFT code, with a search for lower electronic states (96 atoms): 92 s on 16 vCPUs (AMD EPYC).", "the phases, bands and saddle relaxed again in LDA, in our DFT code, with steps from PET-MAD (96 atoms): 3,518 s on 8 vCPUs (Intel Xeon).", "tighter LDA relaxations of the phases in our DFT code (96 atoms): 137 s on 8 vCPUs (AMD EPYC).", "LDA single points in our DFT code, with a search for lower electronic states (96 atoms): 107 s on 16 vCPUs (AMD EPYC).", "HSE06 single points in our DFT code, with a search for lower electronic states (96 atoms): 1,928 s on 16 vCPUs (AMD EPYC).", "r²SCAN+rVV10 single points in our DFT code, with a search for lower electronic states and Berry phases (96 atoms): 1,954 s on 16 vCPUs (Intel Xeon).", "r²SCAN single points in our DFT code, with a search for lower electronic states and Berry phases (96 atoms): 794 s on 16 vCPUs (AMD EPYC).", "PBEsol single points in our DFT code, with a search for lower electronic states and Berry phases (96 atoms): 687 s on 16 vCPUs (Intel Xeon).", "LDA single points in our DFT code, with a search for lower electronic states and Berry phases (96 atoms): 214 s on 16 vCPUs (AMD EPYC).", "r²SCAN+rVV10 single points in our DFT code, with a search for lower electronic states, 3 runs (96 atoms): 100 to 177 s each on 16 vCPUs (AMD EPYC, Intel Xeon 6975P-C).", "HSE06 single points in our DFT code, with a search for lower electronic states (96 atoms): 65 s on one H100."]}